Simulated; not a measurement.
{"formula": "Li2Lu3Ge3", "space_group": "Cmcm", "property": "plasma frequency and Fermi velocity", "method": {"name": "r²SCAN", "program": "The DFT code and BoltzTraP2 26.3.1", "known_error": "In our tests on 28 metals, its plasma frequencies missed the measured ones by 13% in the median and were mostly too high, most of all in the magnets Fe and FeSn, at 1.7 and 2.6 times the measured."}, "notes": ["BoltzTraP2 interpolated the bands from 303 irreducible k-points. The sums over the Fermi surface are at 300 K, without spin–orbit coupling. The plasma frequency is Drude's, unscreened. All electrons are taken to have one mean free path λ, which isn't calculated. Correlations that make electrons heavier are left out.", "These are the figures of the magnetic order that is given, and can change much with that order.", "The remaining notes are on the crystal's structure and ground state.", "r²SCAN can give a metal moments that are too large, or that the real one lacks, and can choose the wrong order."], "caution": "The crystal's structure or ground state is in some doubt; see the notes after the results.", "structure": {"cell": {"a": 4.115, "b": 11.046, "c": 13.795}, "sites": [["Li", "8f", 0, 0.2211, 0.0792], ["Lu", "4c", 0, 0.6389, 0.25], ["Lu", "8f", 0, 0.0712, 0.6173], ["Ge", "4c", 0, 0.3322, 0.25], ["Ge", "8f", 0, 0.4004, 0.5451]], "relaxed_in": "r²SCAN", "starting_structure": "a calculated one from the Materials Project"}, "values": {"plasma_frequency_eV": 1.89, "rms_fermi_velocity_1e5_m_per_s": 3.35, "resistivity_times_mean_free_path_1e-16_ohm_m2": 48.9, "lowest_plasma_frequency_eV": 1.33, "highest_plasma_frequency_eV": 2.22, "resistivity_times_mean_free_path_along_best_axis_1e-16_ohm_m2": 36.0, "resistivity_times_mean_free_path_along_worst_axis_1e-16_ohm_m2": 92.4, "spin_polarisation_of_current_percent": 31}, "ground_state": {"method": "r²SCAN", "program": "dft", "energy_above_hull_meV_per_atom": 90, "magnetic_order": "ferromagnetic", "kind_of_order_is_decided_in_this_method": false}, "notes_on_the_results": {"notes": ["The plasma frequency is 2.22 eV along a, 2.00 along b and 1.33 along c, with a root mean square of 1.89.", "The resistivity times λ is 36.0 × 10⁻¹⁶ Ω m² along a, 44.0 along b and 92.4 along c, with a harmonic mean of 48.9.", "The mean plasma frequency is 1.53 eV for the majority spin and 1.11 eV for the minority spin, which add in squares. In these sums the two spins have 0.14 and 0.10 states per eV and atom, with root-mean-square velocities of 3.57 and 3.02 × 10⁵ m/s. With one relaxation time, the current's spin polarisation is 31%, in favour of the majority spin.", "The remaining notes are on the crystal's structure and ground state.", "The magnetic order is undecided, since a rougher run with opposed spins, which are slight within the atomic spheres, ended near or below parallel spins and wasn't followed up."]}, "run_times": {"this_property": ["r²SCAN single point with band energies, 5 runs (16 atoms, 288 k-points, spin-polarised): from 44 s (bands at 60 k-points) to 1.9 min (bands at 320 k-points) on 16 vCPUs (AMD EPYC), summing to 6.7 min.", "BoltzTraP2, band interpolation and Boltzmann transport, 3 runs (16 atoms, 16 bands): from 5 s (60 irreducible k-points) to 6 s (303 irreducible k-points) on 4 vCPUs (AMD EPYC), summing to 16 s.", "Together these used 1.8 vCPU-hours."]}}